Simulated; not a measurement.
{"formula": "Sr3Au4In7", "space_group": "C2/m", "property": "relaxed structure and formation energy", "method": {"name": "r²SCAN", "program": "our DFT code", "known_error": "On alloys and other crystals with few anions or none in our tests, it missed measured formation enthalpies by 0.05 eV per atom and volumes by 1.5% on average. Its competing phases and elements may have used any of our builds. Put on one zero, their energies agreed within 0.13 meV per atom in nine of ten, but about one magnetic run in fifty ended in another state."}, "notes": ["A learned potential took the relaxation's first steps, and DFT finished it. No distortion of lower symmetry was looked for, except any that an order of spins or orbitals brings, so the crystal may be unstable against one.", "The values with spin–orbit coupling rest on a further run, with no atom moved. All the others leave it out. In our tests on six compounds, our DFT code and VASP differed by 0.01 eV per atom on average in the coupling's effect on the formation energy.", "The hull is built from a list of measured and predicted phases of these elements, in the same method. Most of those were relaxed by a learned potential and then loosely by DFT, which in a few left the potential's cell as it was.", "In our tests the cohesive energies of 22 transition metals missed by 0.4 eV per atom on average, and a compound carries its elements' errors in proportion.", "The states at the Fermi level are averaged over about 0.1 eV.", "A label such as Sr1 counts that element's sites, in the structure's order.", "The formation energy is relative to fcc Sr (ferromagnetic in r²SCAN, unlike the real metal; the moments lower that metal by about 8 meV per Sr atom), fcc Au and tetragonal In.", "Our list of phases has no other structure of this formula, so none was compared."], "structure": {"cell": {"a": 17.37, "b": 4.653, "c": 10.581, "beta": 125.13}, "sites": [["Sr", "2a", 0, 0, 0], ["Sr", "4i", 0.307, 0, 0.3019], ["Au", "4i", 0.1238, 0, 0.8443], ["Au", "4i", 0.3396, 0, 0.7251], ["In", "2c", 0, 0, 0.5], ["In", "4i", 0.1575, 0, 0.4253], ["In", "4i", 0.3222, 0, 0.9722], ["In", "4i", 0.4962, 0, 0.7087]], "relaxed_in": "r²SCAN", "before_relaxation": {"source": "a calculated one from the Alexandria database", "space_group": "C2/m", "cell": {"a": 17.611, "b": 4.636, "c": 10.868, "beta": 125.55}, "sites": [["Sr", "2a", 0, 0, 0], ["Sr", "4i", 0.3083, 0, 0.3026], ["Au", "4i", 0.122, 0, 0.8388], ["Au", "4i", 0.3411, 0, 0.7337], ["In", "2c", 0, 0, 0.5], ["In", "4i", 0.1601, 0, 0.4285], ["In", "4i", 0.3215, 0, 0.9742], ["In", "4i", 0.4939, 0, 0.7074]]}}, "values": {"formation_energy_eV_per_atom": -0.606, "energy_above_hull_meV_per_atom": 12, "cohesive_energy_eV_per_atom": 3.17, "band_gap_eV": 0.0, "states_at_fermi_level_per_eV_per_atom": 0.41, "unenhanced_sommerfeld_coefficient_mJ_per_K2_per_mol_of_atoms": 0.96, "density_g_per_cm3": 8.81, "volume_Å3_per_atom": 24.98, "magnetic_order": "none", "formation_energy_with_spin_orbit_eV_per_atom": -0.618, "band_gap_with_spin_orbit_eV": 0.0, "states_at_fermi_level_with_spin_orbit_per_eV_per_atom": 0.4, "dimensions_of_bonding": 3, "is_polar": false, "nearest_neighbours_Å": {"Au–In": 2.8, "Sr–Au": 3.34}, "neighbours": {"Sr1": "6 Au (2 at 3.38 and 4 at 3.51 Å) and 10 In (2 at 3.68, 4 at 3.74 and 4 at 3.83 Å)", "Sr2": "4 Au (2 at 3.34 and 2 at 3.38 Å) and 10 In at 3.37 to 3.65 Å", "Au1": "6 In at 2.82 to 2.98 Å and 3 Sr at 3.38 Å", "Au2": "5 In at 2.80 to 2.92 Å and 4 Sr (2 at 3.34 and 2 at 3.51 Å)", "In1": "2 Au at 2.98 Å, 6 In (4 at 3.23 and 2 at 3.26 Å) and 4 Sr at 3.60 Å [cuboctahedron]", "In2": "3 Au (2 at 2.84 and 1 at 2.92 Å), 5 In (2 at 3.19, 1 at 3.26 and 2 at 3.52 Å) and 4 Sr (2 at 3.47, 1 at 3.51 and 1 at 3.68 Å)", "In3": "4 Au (1 at 2.80, 2 at 2.82 and 1 at 2.89 Å), 1 In at 3.02 Å and 5 Sr (2 at 3.37, 1 at 3.65 and 2 at 3.74 Å) [2 more In at 3.71 Å]", "In4": "3 Au (1 at 2.82 and 2 at 2.95 Å), 5 In (1 at 3.02, 2 at 3.19 and 2 at 3.23 Å) and 4 Sr (1 at 3.48, 1 at 3.61 and 2 at 3.83 Å)"}, "lowest_mixture_of_other_formulas": [{"formula": "Sr2Au3In4", "space_group": "P-62m", "share_of_atoms": 0.643, "formation_energy_eV_per_atom": -0.649, "structure_is_from": "the Materials Project"}, {"formula": "SrAuIn3", "space_group": "I4mm", "share_of_atoms": 0.357, "formation_energy_eV_per_atom": -0.565, "structure_is_from": "the Materials Project"}], "energy_above_that_mixture_meV_per_atom": 12}, "notes_on_the_results": {"notes": ["The relaxed crystal is itself among the listed phases, one from Alexandria.", "No moments survive from a start with parallel spins."]}, "run_times": {"relaxation_and_ground_state": ["The learned potential PET-MAD, first guess at the structure, which DFT may not use (14 atoms): 17 s on 4 vCPUs (AMD EPYC).", "Our DFT code, r²SCAN single point, 2 runs (14 atoms): 17 s (96 k-points, light settings) and 25 s (36 k-points, spin-polarised) on 4 vCPUs (AMD EPYC).", "Our DFT code, r²SCAN single point, 2 runs (14 atoms): 11 s (288 k-points) and 15 s (96 k-points, spin-polarised, light settings) on 16 vCPUs (AMD EPYC).", "Our DFT code, r²SCAN relaxation, 2 runs (14 atoms): 20 s (120 k-points, 5 steps) and 23 s (288 k-points, 4 steps) on 16 vCPUs (AMD EPYC).", "Our DFT code, r²SCAN single point with band energies (14 atoms, 135 k-points, bands at 218 k-points): 39 s on 16 vCPUs (AMD EPYC).", "Our DFT code, r²SCAN single point with density of states (14 atoms, 81 k-points, 648-point k-mesh for the density of states): 24 s on 16 vCPUs (AMD EPYC).", "Our DFT code, r²SCAN+SOC single point with density of states (14 atoms, 81 k-points, 648-point k-mesh for the density of states): 92 s on 16 vCPUs (AMD EPYC).", "Together these used 64 vCPU-minutes."]}}